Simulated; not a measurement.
{"step": "AlH(acac)* → Al(acac)* + H*", "abbreviations": {"acac": "acetylacetonate, C5H7O2"}, "face": "RuAl(110)", "about": "Part of a network of reactions for the thermal atomic layer deposition of RuAl on itself. The slab was cut from the crystal at rev-vdW-DF2's lattice (a = 2.993 Å), and is 6.3 Å thick, with its lowest 50% of atoms held and Al and Ru outermost. In rev-vdW-DF2 its surface energy is 42% above that of the lowest face that was tried, (100), at chemical potentials midway between those of the film's equilibria with its two neighbouring solids. In rev-vdW-DF2's tests of this slab with Cl, CO and an adatom, a finer k-mesh than the energies' moved an energy of adsorption by up to 0.007 eV (0.4%), a wider cell (where the site was the same) by 0.01 eV (0.6%), and more held layers by 0.05 eV (2.7%), where the percentages are of those energies' mean size. The clean slab has no moment in rev-vdW-DF2, but r²SCAN+rVV10 has a magnetic state that is 1 meV an atom lower, which isn't used.", "method": "Plane-wave PAW DFT in our DFT code. rev-vdW-DF2 made the structures and vibrations, from starts that learned potentials proposed, and r²SCAN+rVV10, optB88-vdW and RPBE are single points on those structures. optB88-vdW is close kin to rev-vdW-DF2, so their agreement shows little, and RPBE has no dispersion, so it binds large fragments too weakly. A star marks what is adsorbed. Each fragment is alone in its cell on a clean face, where a film that grows is crowded and rough. Energies are electronic, with no zero-point energy unless they say so. The slab is Al32Ru32, with its lowest 32 atoms held, in a cell of 1.01 nm² by 25 Å, with a dipole correction. Its k-mesh is 2×2 shifted for structures and 3×3 for energies, which are extrapolated from a Gaussian smearing of 0.2 eV. Each energy had a search for lower electronic states. rev-vdW-DF2's also tested for a magnet, and the other methods have spin only where it found one. Wavenumbers are with the slab held still, so by the reduced mass the stretch of a bond to one of its atoms is too low, by up to about half where that atom is much the lighter. Reactants and products are each at their lowest found, and apart, from runs that aren't among those timed here. Atoms count as bonded within 1.22 times the sum of their covalent radii plus 0.1 Å, and hollows of different stacking aren't told apart.", "search": "The learned potential PET-MAD began 18 scans and 40 guesses with the bonds half made, and refined the lowest, which it also tried at 24 other places. Another learned potential climbed from 32 copies of the lowest tops. DFT tried 4 of the lowest paths, and a lower one may exist. Moves between sites and conformers are taken to be faster than the step. One calculator jumped between all these structures, which is the likely cause of any warning on its trajectory's energy.", "known_errors": ["Against 15 barriers of small molecules on Ru, Rh, Ir and NiAl, derived from measurements (three are those of functionals that match molecular beams, one of them RPBE), the mean absolute error was 0.41 eV (46% of the mean size) in rev-vdW-DF2, 0.50 (55%) in r²SCAN+rVV10, 0.35 (39%) in optB88-vdW and 0.16 (18%) in RPBE. On average rev-vdW-DF2 put the 7 from the gas 0.56 eV (77%) too low, the 5 splittings on the surface 0.29 eV (31%) too low and the 3 recombinations 0.28 eV (22%) too high. In rev-vdW-DF2, 29 differences between them of over 0.2 eV (0.87 on average) were 58% off, and 86% had the right sign. So rev-vdW-DF2 missed our pass mark (0.2 eV and 25%, with differences under 50% off and 85% right in sign). RPBE met it. Trends between faces are barely tested. No measured case had a halogen, a precursor or a large ligand, or was on Mo or a silicide.", "In all 26 whole reactions that were checked against tabulated enthalpies (of metal halides, carbonyls and RuO₄), all four methods put the way from the gaseous precursor to the film too far uphill, by a mean 1.6 to 1.9 eV a molecule (47% to 57% of the mean size). Their spread doesn't show this error, and how it's shared among the steps is unknown.", "A random 162 steps were searched again on PET-MAD alone, about three times as hard and from another seed. In rev-vdW-DF2 its top was over 0.1 eV lower (about 14% of a typical barrier) in 24, and that much higher in 11. Only 10 of the lower ones were converged saddles that lead to the products, and those were at most 0.5 eV lower.", "As a test of the program alone, VASP made r²SCAN+rVV10 single points on the same structures for 1099 steps of smaller fragments without spin. Its barriers differed from our DFT code's by a mean 0.004 eV (0.6% of their mean size), and by at most 0.03."], "outcome": "The top is a saddle that was converged on DFT's forces, with a negative curvature along its mode. DFT relaxations from its two sides gave the structures before and after it. Those could stop at 0.05 eV/Å, so either may be a shelf and no true minimum.", "top_above_the_reactants_eV": {"rev-vdW-DF2": 0.11, "r²SCAN+rVV10": 0.13, "optB88-vdW": 0.13, "RPBE": 0.08, "range": "0.05 eV, 44% of their mean size (0.02 eV without RPBE)"}, "reaction_energy_eV": {"rev-vdW-DF2": 0.19, "r²SCAN+rVV10": 0.2, "optB88-vdW": 0.22, "RPBE": 0.17, "range": "0.05 eV, 26% of their mean size (0.03 eV without RPBE)", "signs": "agree"}, "rates": {"about": "By transition-state theory, at kT/h over the highest in free energy of the top and the two sides, with no tunnelling, diffusion or count of equivalent paths. Where two fragments meet, a constant is per site, and is to be multiplied by both coverages. The adsorbate's atoms vibrate harmonically on a rigid slab, with imaginary modes and those under 50 cm⁻¹ raised to that, which understates the entropy of what is loosely bound.", "°C": [200, 300, 400], "forward": {"rev-vdW-DF2_zero_point_change_to_the_top_eV": -0.05, "rev-vdW-DF2_prefactor_over_the_top_at_300_°C_per_s": "1.7e+13", "log10_rate_constant_per_s": {"rev-vdW-DF2": [11.2, 11.6, 11.9], "r²SCAN+rVV10": [11.1, 11.5, 11.9], "optB88-vdW": [10.9, 11.4, 11.7], "RPBE": [11.4, 11.8, 12.1], "range": [0.5, 0.4, 0.4], "range_without_RPBE": [0.3, 0.2, 0.2]}}, "backward": "In every method its free energy only falls, so it's at the theory's ceiling of kT/h, about 1e13 per s."}, "in_rev-vdW-DF2": {"apart": {"AlH(acac)*": "Al to 2 Al and 2 Ru; H to 1 Ru", "Al(acac)*": "Al to 2 Al and 2 Ru", "H*": "H to 2 Ru"}, "along_the_path": {"before": {"eV_against_the_top_on_the_structures_mesh": -0.1, "parting_Al1–H16_Å": 1.91, "bonded": "Al to 2 Al and 2 Ru; H to 1 Ru"}, "top": {"eV_against_the_top_on_the_structures_mesh": 0.0, "parting_Al1–H16_Å": 2.55, "bonded": "Al to 2 Al and 2 Ru; H to 1 Ru"}, "after": {"eV_against_the_top_on_the_structures_mesh": -0.06, "parting_Al1–H16_Å": 3.07, "bonded": "Al to 2 Al and 2 Ru; H to 2 Ru"}}, "at_the_top": {"bonds_to_the_slab_Å": {"Al1–Ru(s)": [2.42, 2.55], "Al1–Al(s)": [2.89, 2.91], "H16–Ru(s)": [1.67]}, "own_bonds_Å": {"C2–C6": 1.49, "Al1–O7": 1.84, "C6–O7": 1.3, "C6–C8": 1.4, "C8–C10": 1.4, "C10–C11": 1.49, "Al1–O15": 1.84, "C10–O15": 1.3}, "bader_charge_e": 0.89, "bader_charges_e": {"Al1": 2.05, "C2": 0.02, "C6": 0.73, "O7": -1.31, "C8": -0.04, "C10": 0.73, "C11": 0.01, "O15": -1.31}, "work_function_eV": {"clean": 4.91, "with_it": 3.57}, "d_band_centre_of_the_bonded_atoms_when_clean_eV": -0.83, "largest_move_of_a_slab_atom_Å": 0.17, "wavenumbers_cm-1": "421i 14i 8i 36 93 97 117 133 148 157 170 200 228 263 362 391 409 532 534 598 641 687 782 933 938 1001 1007 1013 1016 1168 1283 1339 1345 1358 1411 1413 1427 1429 1520 1523 1722 2927 2932 2997 2999 3053 3054 3120", "structure_Å": "Al1 0.00 0.00 1.97; C2 3.08 0.17 4.64; H3 3.81 0.31 3.83; H4 3.15 -0.88 4.95; H5 3.34 0.83 5.48; C6 1.72 0.44 4.09; O7 1.30 -0.41 3.20; C8 0.96 1.55 4.50; H9 1.39 2.22 5.25; C10 -0.34 1.80 4.05; C11 -1.14 2.96 4.54; H12 -0.66 3.47 5.39; H13 -2.15 2.62 4.82; H14 -1.26 3.67 3.71; O15 -0.93 1.06 3.15; H16 -1.45 -2.04 1.47; Al(s) -1.67 1.24 -0.04; Al(s) 1.75 -1.18 -0.03; Ru(s) -0.87 -1.27 0.11; Ru(s) 0.94 1.30 -0.01"}}, "notes": ["In rev-vdW-DF2, r²SCAN+rVV10, optB88-vdW, RPBE the top lies below the reactants or the products, so the barrier is only the rise to the higher of those."], "run_times": ["a search for a fragment's poses with the learned potential PET-MAD (80 atoms): 846 s on 16 vCPUs (Intel Xeon).", "a search for a step's saddles with the learned potential PET-MAD (80 atoms): 542 s on 16 vCPUs (Intel Xeon).", "rev-vdW-DF2 search for a saddle and its ends in our DFT code, with the learned potential PET-MAD choosing the steps, 2 runs (80 atoms): 247 to 839 s each on 16 vCPUs (AMD EPYC).", "rev-vdW-DF2 relaxation of a slab in our DFT code (64 atoms): 22 s on 16 vCPUs (AMD EPYC).", "rev-vdW-DF2 single point on a slab in our DFT code, with a search for lower electronic states, 3 runs (64 to 80 atoms): 15 to 615 s each on 16 vCPUs (AMD EPYC, Intel Xeon).", "r²SCAN+rVV10 single point on a slab in our DFT code, with a search for lower electronic states, 2 runs (64 to 80 atoms): 202 to 216 s each on 16 vCPUs (Intel Xeon).", "optB88-vdW single point on a slab in our DFT code, with a search for lower electronic states, 2 runs (64 to 80 atoms): 29 to 159 s each on 16 vCPUs (AMD EPYC, Intel Xeon).", "RPBE single point on a slab in our DFT code, with a search for lower electronic states, 2 runs (64 to 80 atoms): 24 to 48 s each on 16 vCPUs (AMD EPYC, Intel Xeon).", "searches for saddles and their ends with a learned potential, and not DFT (80 atoms): 15 s on one shared H100.", "rev-vdW-DF2 force constants of an adsorbate by finite differences in our DFT code, 3 runs (80 atoms): 271 to 375 s each on 16 vCPUs (AMD EPYC, Intel Xeon)."]}